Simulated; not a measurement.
{"formula": "AgBi(CO3)2", "space_group": "C2/c", "property": "refractive index and optical absorption", "method": {"name": "r²SCAN by independent particles, moved to HSE06's gap, without excitons, local fields, phonons or spin–orbit coupling", "program": "dft", "known_error": "In our tests on 54 crystals with direct gaps over 1.2 eV, it missed the refractive index measured below the gap by 3% on average, while Abbe numbers were about a quarter too high, and absorption near the edge was often only half the measured."}, "notes": ["Local fields, which are strong in a molecule or a molecular ion, would lower the index most along its bonds, and can halve the birefringence, though they hardly changed a carbonate's. If p, d or f levels of Bi form a band edge, spin–orbit coupling mixes them, which can brighten a weak or forbidden transition, though not one that parity forbids, and can shrink the spread between polarisations.", "The onsets share the error of HSE06's gap. In our tests on 56 compounds of Tl, Pb or Bi, HSE06 without spin–orbit coupling missed the measured gap by 0.5 eV on average, and was usually too wide.", "Coordinates of k are in the reciprocal axes of the conventional cell.", "The remaining notes are on the crystal's structure and ground state.", "r²SCAN puts Cu's and Ag's filled d levels too high, so such a compound's gap is typically 0.8 to 1.5 eV too narrow, and can close.", "With spin–orbit coupling a gap in r²SCAN is usually too narrow, so it needn't be nearer the real one than the gap without."], "caution": "Some of these results are doubtful; see the notes after them.", "structure": {"cell": {"a": 10.017, "b": 8.238, "c": 7.559, "beta": 122.5}, "sites": [["Ag", "4e", 0, 0.0605, 0.25], ["Bi", "4e", 0, 0.5843, 0.25], ["C", "8f", 0.2393, 0.3708, 0.289], ["O", "8f", 0.0929, 0.3746, 0.1272], ["O", "8f", 0.1514, 0.1951, 0.7188], ["O", "8f", 0.239, 0.0546, 0.5467]], "relaxed_in": "r²SCAN", "starting_structure": "a calculated one from the Alexandria database"}, "values": {"refractive_index_at_long_wavelengths": 1.87, "electronic_permittivity": 3.5, "refractive_index_at_589_nm": 1.91, "refractive_index_at_589_nm_by_polarisation": {"along b": 1.81, "at 10° from c": 1.91, "at 22° from a": 1.99}, "birefringence_at_long_wavelengths": 0.158, "birefringence_at_589_nm": 0.172, "abbe_number": 35, "onset_of_direct_absorption_at_1_per_μm_eV": 4.76, "onset_above_band_gap_eV": 0.29, "onset_of_direct_absorption_at_10_per_μm_eV": 5.64, "direct_absorption_at_589_nm_per_μm": 0, "efficiency_of_an_ideal_solar_cell_0.5_μm_thick_by_direct_absorption_percent": 0.0}, "ground_state": {"method": "r²SCAN", "program": "dft", "energy_above_hull_meV_per_atom": 34, "magnetic_order": "none"}, "notes_on_the_results": {"notes": ["Every transition is moved up by 1.19 eV, which makes the least direct gap 4.65 eV, as in HSE06. The band gap in HSE06 is 4.47 eV, and without phonons nothing is absorbed between the two.", "The transition across r²SCAN's least direct gap, at a point near k = (0.58, 0, −0.11), is weak: its Kane energy 2|p|²/m is 0.03 eV, as a mean over polarisations. The first transition at that point whose mean Kane energy is 1 eV or more lies 1.24 eV higher.", "Some polarisation reaches 1 per μm at 4.70 eV, and at 4.88 eV all of them do, a spread of 0.19 eV. The first polarisation lies along b and the last at 7° from c, 90° apart.", "Up to 12 eV, the mean ε₂, smoothed, has peaks of 0.49 at 5.0 eV, 3.9 at 6.8 eV and 5.6 at 8.3 eV.", "Spin–orbit coupling, which is left out, narrows the least direct gap by 0.69 eV, and may move the onsets by as much."]}, "run_times": {"this_property": ["HSE06 single point with band energies (20 atoms, 3×3×3 k-mesh, bands at 8 k-points): 28 s on 16 vCPUs (AMD EPYC).", "r²SCAN single point with independent-particle optics, 2 runs (20 atoms, 75 k-points): 22 s (1 k-point for the optics, 32 empty bands) and 6.2 min (58 empty bands) on 4 vCPUs (AMD EPYC).", "Together these used 34 vCPU-minutes."]}}